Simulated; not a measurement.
{"formula": "Cs2VIBr5", "space_group": "I4mm", "property": "relaxed structure and formation energy", "method": {"name": "r²SCAN+U+rVV10 (U = 1 eV on V)", "program": "dft", "known_error": "On oxides and halides with a U in our tests, it missed measured formation enthalpies by 0.03 eV per atom and volumes by 2% on average. Its competing phases and elements may have used any of our builds. Put on one zero, their energies agreed within 0.13 meV per atom in nine of ten, but about one magnetic run in fifty ended in another state."}, "notes": ["A learned potential took the relaxation's first steps, and DFT finished it. No distortion of lower symmetry was looked for, except any that an order of spins or orbitals brings, so the crystal may be unstable against one.", "The values with spin–orbit coupling rest on a further run, with no atom moved and the spins started along c. All the others leave it out.", "The hull is built from a list of measured and predicted phases of these elements, in the same method. Most of those were relaxed by a learned potential and then loosely by DFT, which in a few left the potential's cell as it was.", "The energies of the metals with a U, and of O₂, F₂ and Cl₂, each have a shift that is fitted to measured formation enthalpies.", "A label such as Br1 counts that element's sites, in the structure's order.", "The formation energy is relative to bcc Cs, V's fitted energy, solid I₂ and solid Br₂.", "Our list of phases has no other structure of this formula, so none was compared.", "Its two gaps alone don't show whether spin–orbit coupling has inverted the bands.", "In our tests on five chlorides and bromides, the gap in r²SCAN with a U was up to 1.5 eV too narrow.", "With spin–orbit coupling a gap in r²SCAN+U+rVV10 is usually too narrow, unless the bands are inverted, so it needn't be nearer the real one than the gap without.", "r²SCAN+U+rVV10 can choose the wrong magnetic order, or give one to a crystal that really has none.", "A U can give moments to a compound with one d electron that really has none, as it does the metal SrVO₃, and VO₂, whose ions really pair."], "caution": "Some of these results are doubtful; see the notes after them.", "structure": {"cell": {"a": 7.613, "c": 10.689}, "sites": [["Cs", "4b", 0, 0.5, 0], ["V", "2a", 0, 0, 0.2473], ["I", "2a", 0, 0, 0.5048], ["Br", "2a", 0, 0, 0.0126], ["Br", "8c", 0.2306, 0.2306, 0.2506]], "relaxed_in": "r²SCAN+U+rVV10 (U = 1 eV on V)", "before_relaxation": {"source": "a calculated one from the Alexandria database", "space_group": "I4mm", "cell": {"a": 7.946, "c": 10.957}, "sites": [["Cs", "4b", 0, 0.5, 0], ["V", "2a", 0, 0, 0.2466], ["I", "2a", 0, 0, 0.4994], ["Br", "2a", 0, 0, 0.0189], ["Br", "8c", 0.2227, 0.2227, 0.2504]]}}, "values": {"formation_energy_eV_per_atom": -1.376, "energy_above_hull_meV_per_atom": 69, "band_gap_eV": 0.34, "gap_is_direct": false, "least_direct_gap_eV": 0.52, "density_g_per_cm3": 4.52, "volume_Å3_per_atom": 34.42, "magnetic_order": "ferromagnetic", "kind_of_order_is_decided_in_this_method": false, "net_moment_μB_per_formula_unit": 1.0, "formation_energy_with_spin_orbit_eV_per_atom": -1.373, "band_gap_with_spin_orbit_eV": 0.13, "dimensions_of_bonding": 3, "is_polar": true, "nearest_neighbours_Å": {"V–Br": 2.48, "V–I": 2.75, "Cs–Br": 3.79}, "neighbours": {"Cs": "10 Br (4 at 3.79, 4 at 3.80 and 2 at 3.81 Å) and 2 I at 3.81 Å [CsBr₁₀I₂ cuboctahedron]", "V": "5 Br (4 at 2.48 and 1 at 2.51 Å) and 1 I at 2.75 Å [VBr₅I octahedron]", "I": "1 V at 2.75 Å and 4 Cs at 3.81 Å", "Br1": "1 V at 2.51 Å and 4 Cs at 3.81 Å", "Br2": "1 V at 2.48 Å and 4 Cs (2 at 3.79 and 2 at 3.80 Å)"}, "lowest_mixture_of_other_formulas": [{"formula": "Cs3V2Br9", "space_group": "P6_3/mmc", "share_of_atoms": 0.778, "formation_energy_eV_per_atom": -1.555, "structure_is_by_analogy": true}, {"formula": "CsI2Br", "space_group": "Pnma", "share_of_atoms": 0.222, "formation_energy_eV_per_atom": -1.06, "structure_is_from": "the Materials Project"}], "energy_above_that_mixture_meV_per_atom": 69}, "notes_on_the_results": {"notes": ["The magnetic order is undecided, since the lowest states are too close to rank with confidence. The spins lie 7.6 Å or more apart and hardly couple, so they would be paramagnetic at all but the lowest temperatures.", "The gap depends on the order: in r²SCAN+U+rVV10 and on the same k-points, another state, with opposed spins and no net moment, has a gap that is 0.14 eV wider.", "Occupations of the d shells' natural orbitals, out of 1 for each spin, with U = 1 eV on V: V, majority 0.99, 0.47 × 2, 0.22, 0.19 and minority 0.36 × 2, 0.14 × 2, 0.09.", "The electrons with a U may settle in several states, and this is the lowest that a search found in this cell. The orbitals with a U have less symmetry than the starting structure, and the atoms were free to follow.", "The band gap is indirect, from Γ to the zone-boundary point k = (0, 0, 1). Both edges of the gap belong to the majority spin. The least direct gap within one spin lies at Γ. Here k is in the reciprocal axes of the conventional cell."]}, "run_times": {"relaxation_and_ground_state": ["The learned potential PET-OMat, first guess at the structure, which DFT may not use (9 atoms): 8 s on 4 vCPUs (AMD EPYC).", "r²SCAN+U+rVV10 single point (9 atoms, 3×3×3 k-mesh, spin-polarised): 77 s on 4 vCPUs (Intel Xeon).", "r²SCAN+U+rVV10 search for the lowest filling of the orbitals, 2 runs (9 atoms, 2×2×2 k-mesh, spin-polarised, light settings): 32 s to 6.0 min each on 4 vCPUs (Intel Xeon).", "r²SCAN+U+rVV10 single point, 10 runs (9 atoms): from 16 s (16 k-points, spin-polarised, light settings) to 36 s (4×4×4 k-mesh, light settings) on 4 vCPUs (Intel Xeon), summing to 4.1 min.", "r²SCAN+U+rVV10 single point, 3 runs (spin-polarised): from 17 s (9 atoms, 128 k-points) to 20 s (18 atoms, 32 k-points, light settings) on 16 vCPUs, summing to 55 s.", "r²SCAN+U+rVV10 relaxation, 5 runs (spin-polarised): from 20 s (9 atoms, 5×5×5 k-mesh, 2 steps) to 62 s (18 atoms, 64 k-points, 2 steps) on 16 vCPUs (Intel Xeon), summing to 2.8 min.", "r²SCAN+U+rVV10 single point with band energies, 3 runs (9 atoms, 128 k-points, spin-polarised): from 13 s (bands at 15 k-points) to 37 s (bands at 92 k-points) on 16 vCPUs, summing to 74 s.", "r²SCAN+U+rVV10 single point with band energies (9 atoms, 48 k-points, bands at 12 k-points, spin-polarised): 39 s on 4 vCPUs (Intel Xeon).", "r²SCAN+U+rVV10+SOC single point with band energies, 2 runs (9 atoms, 48 k-points): 15 s (bands at 12 k-points) and 38 s (with a search for the band edges over many further k-points) on 16 vCPUs (Intel Xeon).", "Together these used 2.4 vCPU-hours."]}}